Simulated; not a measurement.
{"formula": "PtAgAu2Sn6", "space_group": "P2_1/c", "property": "relaxed structure and formation energy", "method": {"name": "r²SCAN", "program": "dft", "known_error": "On alloys and other crystals with few anions or none in our tests, it missed measured formation enthalpies by 0.05 eV per atom and volumes by 1.5% on average. Its competing phases and elements may have used any of our builds. Put on one zero, their energies agreed within 0.13 meV per atom in nine of ten, but about one magnetic run in fifty ended in another state."}, "notes": ["The values with spin–orbit coupling rest on a further run, with no atom moved. All the others leave it out.", "The hull is built from a list of measured and predicted phases of these elements, in the same method. Most of those were relaxed by a learned potential and then loosely by DFT, which in a few left the potential's cell as it was.", "In our tests the cohesive energies of 22 transition metals missed by 0.4 eV per atom on average, and a compound carries its elements' errors in proportion.", "The states at the Fermi level are averaged over about 0.1 eV.", "A label such as Sn1 counts that element's sites, in the structure's order.", "The formation energy is relative to fcc Pt, fcc Ag, fcc Au and grey Sn.", "Our list of phases has no other structure of this formula, so none was compared.", "r²SCAN puts grey tin, the reference for Sn, about 0.1 eV per atom too far below white tin, the metal (against the real difference in Mehl et al., arXiv:2010.07168). So a metal's formation energy can be about 0.1 eV too high for each Sn atom, as our fit to measured intermetallics also finds, with a wide scatter. That changes its energy above the hull only where elemental Sn is a competing phase."], "structure": {"cell": {"a": 7.242, "b": 6.588, "c": 12.058, "beta": 125.02}, "sites": [["Pt", "2a", 0, 0, 0], ["Ag", "2d", 0.5, 0, 0.5], ["Au", "4e", 0.242, 0.1768, 0.7679], ["Sn", "4e", 0.072, 0.1461, 0.42], ["Sn", "4e", 0.2129, 0.6591, 0.3961], ["Sn", "4e", 0.4039, 0.5449, 0.736]], "relaxed_in": "r²SCAN", "before_relaxation": {"source": "a calculated one from the Alexandria database", "space_group": "P2_1/c", "cell": {"a": 7.263, "b": 6.715, "c": 12.088, "beta": 125.57}, "sites": [["Pt", "2a", 0, 0, 0], ["Ag", "2d", 0.5, 0, 0.5], ["Au", "4e", 0.2348, 0.1892, 0.7642], ["Sn", "4e", 0.0713, 0.1438, 0.4232], ["Sn", "4e", 0.2282, 0.6471, 0.4013], ["Sn", "4e", 0.407, 0.5579, 0.7385]]}}, "values": {"formation_energy_eV_per_atom": -0.103, "energy_above_hull_meV_per_atom": 86, "cohesive_energy_eV_per_atom": 3.6, "band_gap_eV": 0.0, "states_at_fermi_level_per_eV_per_atom": 0.36, "unenhanced_sommerfeld_coefficient_mJ_per_K2_per_mol_of_atoms": 0.85, "density_g_per_cm3": 9.93, "volume_Å3_per_atom": 23.56, "magnetic_order": "none", "formation_energy_with_spin_orbit_eV_per_atom": -0.098, "band_gap_with_spin_orbit_eV": 0.0, "states_at_fermi_level_with_spin_orbit_per_eV_per_atom": 0.37, "dimensions_of_bonding": 3, "is_polar": false, "nearest_neighbours_Å": {"Pt–Sn": 2.68, "Au–Sn": 2.73, "Ag–Sn": 2.82}, "neighbours": {"Pt": "6 Sn (2 at 2.68 and 4 at 2.69 Å) [octahedron, angles 81 to 99°]", "Ag": "6 Sn (2 at 2.82, 2 at 2.83 and 2 at 2.86 Å) and 2 Au at 3.14 Å", "Au": "6 Sn at 2.73 to 2.99 Å and 1 Ag at 3.14 Å", "Sn1": "1 Pt at 2.69 Å, 1 Ag at 2.83 Å, 2 Au at 2.97 and 2.99 Å and 4 Sn at 3.13 to 3.48 Å", "Sn2": "1 Pt at 2.69 Å, 2 Au at 2.78 and 2.91 Å, 1 Ag at 2.82 Å and 2 Sn at 3.13 and 3.43 Å", "Sn3": "1 Pt at 2.68 Å, 2 Au at 2.73 and 2.81 Å, 1 Ag at 2.86 Å and 5 Sn at 3.48 to 3.57 Å"}, "shortest_distances_of_other_pairs_Å": {"Pt–Au": 3.4}, "lowest_mixture_of_other_formulas": [{"formula": "Au2Sn3", "space_group": "Pnma", "share_of_atoms": 0.5, "formation_energy_eV_per_atom": -0.115, "structure_is_from": "our own calculations"}, {"formula": "PtSn2", "space_group": "Fm-3m", "share_of_atoms": 0.3, "formation_energy_eV_per_atom": -0.438, "structure_is_from": "the Materials Project"}, {"formula": "Ag", "share_of_atoms": 0.1}, {"formula": "Sn", "share_of_atoms": 0.1}], "energy_above_that_mixture_meV_per_atom": 86}, "notes_on_the_results": {"notes": ["DFT reaches this structure both by itself and after a learned potential has taken the relaxation's first steps. No distortion of lower symmetry was looked for, except any that an order of spins or orbitals brings, so the crystal may be unstable against one.", "No lower state came from starting with parallel spins."]}, "run_times": {"relaxation_and_ground_state": ["The learned potential PET-MAD, first guess at the structure, which DFT may not use (20 atoms): 13 s on 4 vCPUs (AMD EPYC).", "r²SCAN single point, 2 runs (20 atoms, 24 k-points, spin-polarised): 32 to 33 s each on 4 vCPUs (Intel Xeon).", "r²SCAN single point, 4 runs (20 atoms): from 12 s (72 k-points, spin-polarised, light settings) to 46 s (200 k-points) on 16 vCPUs, summing to 97 s.", "r²SCAN relaxation, 3 runs (20 atoms): from 19 s (36 k-points, 5 steps) to 99 s (90 k-points, 10 steps) on 16 vCPUs (Intel Xeon), summing to 3.5 min.", "r²SCAN single point with band energies (20 atoms, 96 k-points, bands at 174 k-points): 79 s on 16 vCPUs (Intel Xeon).", "r²SCAN single point with density of states (20 atoms, 48 k-points, 384-point k-mesh for the density of states): 30 s on 16 vCPUs (Intel Xeon).", "r²SCAN+SOC single point with density of states (20 atoms, 48 k-points, 384-point k-mesh for the density of states): 60 s on 16 vCPUs (AMD EPYC).", "Together these used 2.2 vCPU-hours."]}}